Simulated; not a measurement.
{"formula": "Rb2K3CuAs2", "space_group": "P6_3/mmc", "property": "relaxed structure and formation energy", "method": {"name": "r²SCAN+rVV10", "program": "dft"}, "notes": ["A learned potential took the relaxation's first steps, and DFT finished it. No distortion of lower symmetry was looked for, except any that an order of spins or orbitals brings, so the crystal may be unstable against one.", "The hull is built from a list of measured and predicted phases of these elements, in the same method. Most of those were relaxed by a learned potential and then loosely by DFT, which in a few left the potential's cell as it was.", "In our tests the cohesive energies of 22 transition metals missed by 0.4 eV per atom on average, and a compound carries its elements' errors in proportion.", "A label such as K1 counts that element's sites, in the structure's order.", "The formation energy is relative to bcc Rb, bcc K, fcc Cu and grey As.", "Our list of phases has no other structure of this formula, so none was compared."], "caution": "Some of these results are doubtful; see the notes after them.", "values": {"formation_energy_eV_per_atom": -0.422, "energy_above_hull_meV_per_atom": 34, "cohesive_energy_eV_per_atom": 2.26, "band_gap_eV": 0.46, "gap_is_direct": false, "least_direct_gap_eV": 0.62, "density_g_per_cm3": 3.02, "volume_Å3_per_atom": 34.48, "magnetic_order": "none", "dimensions_of_bonding": 3, "is_polar": false, "nearest_neighbours_Å": {"Cu–As": 2.3, "K–As": 3.26, "K–Cu": 3.38, "Rb–As": 3.4}, "neighbours": {"Rb": "3 As at 3.40 Å, 6 K (3 at 3.83 and 3 at 3.89 Å), 1 Rb at 3.84 Å and 3 Cu at 3.89 Å", "K1": "3 Cu at 3.38 Å, 2 K at 3.72 Å and 6 Rb at 3.89 Å", "K2": "4 As (1 at 3.26 and 3 at 3.67 Å) and 1 K at 3.72 Å [KAs₄ tetrahedron, uneven bonds, angles 106 to 113°]", "Cu": "2 As at 2.30 Å (180° apart) and 3 K at 3.38 Å", "As": "1 Cu at 2.30 Å, 4 K (1 at 3.26 and 3 at 3.67 Å) and 3 Rb at 3.40 Å"}, "lowest_mixture_of_other_formulas": [{"formula": "Rb3K2CuAs2", "space_group": "R-3m", "share_of_atoms": 0.667, "formation_energy_eV_per_atom": -0.455, "structure_is_by_analogy": true}, {"formula": "K5CuAs2", "space_group": "P6_3/mmc", "share_of_atoms": 0.333, "formation_energy_eV_per_atom": -0.459, "structure_is_from": "the Materials Project"}], "energy_above_that_mixture_meV_per_atom": 34}, "structure": {"cell": {"a": 5.859, "c": 18.553}, "sites": [["Rb", "4e", 0, 0, 0.1466], ["K", "2c", "1/3", "2/3", 0.25], ["K", "4f", "1/3", "2/3", 0.0497], ["Cu", "2d", "1/3", "2/3", 0.75], ["As", "4f", "1/3", "2/3", 0.6259]], "relaxed_in": "r²SCAN+rVV10", "before_relaxation": {"source": "a calculated one, made by putting other elements into a structure from the Materials Project or the Crystallography Open Database and relaxing it with the learned potential PET-OMat", "space_group": "P6_3/mmc", "cell": {"a": 5.965, "c": 18.911}, "sites": [["Rb", "4e", 0, 0, 0.1439], ["K", "2c", "1/3", "2/3", 0.25], ["K", "4f", "1/3", "2/3", 0.0481], ["Cu", "2d", "1/3", "2/3", 0.75], ["As", "4f", "1/3", "2/3", 0.6262]]}}, "notes_on_the_results": {"notes": ["With a gap as narrow as this crystal's, r²SCAN+rVV10 can put the wrong valley lowest, as it does in Ge.", "No moments survive from a start with parallel spins.", "The band gap is indirect, from M to Γ. The least direct gap lies at Γ.", "In r²SCAN+rVV10, a gap as narrow as this crystal's is often half the real one, or less."], "on_the_method": {"known_error": "On compounds with a large volume per atom in our tests, it missed measured formation enthalpies by 0.06 eV per atom and volumes by 1.7% on average. Its competing phases and elements may have used any of our builds. Put on one zero, their energies agreed within 0.13 meV per atom in nine of ten, but about one magnetic run in fifty ended in another state."}}, "run_times": {"relaxation_and_ground_state": ["The learned potential PET-MAD, first guess at the structure, which DFT may not use (16 atoms): 16 s on 4 vCPUs (AMD EPYC).", "r²SCAN+rVV10 single point, 3 runs (16 atoms): from 31 s (32 k-points, spin-polarised) to 40 s (98 k-points) on 4 vCPUs (Intel Xeon), summing to 1.8 min.", "r²SCAN+rVV10 relaxation (16 atoms, 50 k-points, 6 steps): 28 s on 16 vCPUs (AMD EPYC).", "r²SCAN+rVV10 single point with band energies, 2 runs (16 atoms, 54 k-points): 10 s (bands at 18 k-points) and 16 s (bands at 45 k-points) on 16 vCPUs.", "Together these used 23 vCPU-minutes."]}}